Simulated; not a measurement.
{"formula": "Ru3Sn7", "space_group": "Im-3m", "property": "relaxed structure and ground state", "method": {"name": "LAK", "program": "VASP 6.6.1", "in_general": "The crystal is relaxed with density functional theory in VASP, a plane-wave PAW code, using LAK, a meta-GGA functional, with spin. DFT starts from a learned potential's guess (PET-MAD or PET-OMat) where that lies near the starting structure, and from the starting structure too where the guess goes far. A few collinear magnetic orders are tried wherever a moment survives, and the relaxation keeps the starting symmetry unless such an order lowers it. All this is at 0 K, for perfectly ordered crystals, without zero-point energy, spin–orbit coupling, a Hubbard U or long-range dispersion forces. VASP gives the energies, forces and stresses, and our own optimiser moves the atoms and the cell, with the stress corrected for the finite cutoff."}, "caution": "Some of these results are doubtful; see the notes after them.", "structure": {"cell": {"a": 9.545}, "sites": [["Ru", "12e", 0.3442, 0, 0], ["Sn", "12d", 0.25, 0, 0.5], ["Sn", "16f", 0.1602, 0.1602, 0.1602]], "relaxed_in": "LAK", "starting_structure": "a measured one from the Crystallography Open Database", "before_relaxation": {"space_group": "Im-3m", "cell": {"a": 9.353}, "sites": [["Ru", "12e", 0.3451, 0, 0], ["Sn", "12d", 0.25, 0, 0.5], ["Sn", "16f", 0.1611, 0.1611, 0.1611]]}}, "values": {"volume_Å3_per_atom": 21.74, "density_g_per_cm3": 8.66, "formation_energy_eV_per_atom": -0.045, "band_gap_eV": 0.0, "magnetic_order": "none"}, "measured": ["Measured at an unlisted temperature: a = 9.353 Å (Eriksson and Lanner, Acta Crystallographica E, 2001; COD 2200583). The relaxed volume is 6.3% larger. In the measured cell, the relaxed fractional coordinates put every atom within 0.02 Å of its measured place."], "notes_on_the_results": {"notes": ["Relaxed Ru₃Sn₇: space group Im-3m, 20 atoms in the primitive cell, 21.74 Å³ per atom, 8.66 g/cm³", "Neighbours: Ru has 8 Sn (4 at 2.79 and 4 at 2.81 Å) and 1 Ru at 2.97 Å. Sn1 has 4 Ru at 2.81 Å and 4 Sn at 3.37 Å. Sn2 has 3 Ru at 2.79 Å and 4 Sn (1 at 2.97 and 3 at 3.06 Å).", "Formation energy: −0.045 eV per atom, from hcp Ru (space group P6_3/mmc) and grey Sn (space group Fd-3m).", "Magnetism: no moments. No lower state came from starting with parallel spins.", "Band gap (LAK): none, so it is a metal. The density of states at the Fermi level, averaged over about 0.1 eV, is 0.44 per eV per atom.", "With the PAW file Sn_sv_GW, LAK's forces can be rough on this run's grid, so the atoms' positions and the cell may be slightly off."], "on_the_method": {"caveats": ["With the PAW file Sn_sv_GW, LAK's forces can be rough on this run's grid, so the atoms' positions and the cell may be slightly off."]}}, "run_times": {"this_calculation": ["VASP, LAK single point, 4 runs (20 atoms): from 12 min (3×3×3 k-mesh, spin-polarised, light settings) to 29 min (4×4×4 k-mesh, light settings) on 4 vCPUs, summing to 88 min.", "The learned potential PET-OMat, finite-difference Hessian to precondition DFT's relaxation (20 atoms): 7 s on 4 vCPUs (Intel Xeon).", "VASP, LAK relaxation (20 atoms, 4×4×4 k-mesh, 5 steps): 21 min on 16 vCPUs (AMD EPYC).", "VASP, LAK single point with band energies (20 atoms, 5×5×5 k-mesh, bands at 32 k-points): 20 min on 16 vCPUs (AMD EPYC).", "Together these used 17 vCPU-hours."]}}